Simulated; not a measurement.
{"formula": "Sr2SnVO6", "space_group": "P2_1/c", "property": "a calculation that gave no result", "of": {"calculation": "magnetocrystalline anisotropy", "settings": {"functional": "r2SCAN", "self-consistent": false}}, "method": {"name": "magnetocrystalline anisotropy, for the crystal as relaxed in r²SCAN+U (U = 1 eV on V)", "program": "dft"}, "notes": ["The remaining notes are on the crystal's structure and ground state.", "r²SCAN+U can choose the wrong magnetic order, or give one to a crystal that really has none.", "A U can give moments to a compound with one d electron that really has none, as it does the metal SrVO₃, and VO₂, whose ions really pair."], "structure": {"cell": {"a": 5.597, "b": 5.574, "c": 9.701, "beta": 124.97}, "sites": [["Sr", "4e", 0.2533, 0.0103, 0.7509], ["Sn", "2a", 0, 0, 0], ["V", "2d", 0.5, 0, 0.5], ["O", "4e", 0.2036, 0.0047, 0.2539], ["O", "4e", 0.2735, 0.723, 0.0237], ["O", "4e", 0.2977, 0.2382, 0.0285]], "relaxed_in": "r²SCAN+U (U = 1 eV on V)", "starting_structure": "a calculated one from the Alexandria database"}, "ground_state": {"method": "r²SCAN+U", "program": "dft", "energy_above_hull_meV_per_atom": 49, "magnetic_order": "ferromagnetic"}, "notes_on_the_results": {"notes": ["The anisotropy is not settled, since second variation couldn't be solved, and self-consistent runs alone aren't made for an order of so low a symmetry. The finest k-mesh has 75 points, with a smearing of 0.05 eV."]}, "run_times": {"this_calculation": ["r²SCAN single point with force-theorem magnetic anisotropy, stopped by an error (20 atoms, 32 k-points, spin-polarised): 30 s on 16 vCPUs (AMD EPYC).", "r²SCAN single point (20 atoms, 32 k-points, spin-polarised): 39 s on 4 vCPUs (AMD EPYC).", "r²SCAN single point (20 atoms, 75 k-points, spin-polarised): 24 s on 16 vCPUs (AMD EPYC).", "pymatgen, Ewald sums of magnetic dipoles: 1 s on 4 vCPUs (AMD EPYC).", "Together these used 17 vCPU-minutes."]}}